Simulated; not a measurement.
{"formula": "BaNiPdSn2", "space_group": "I-4m2", "property": "optical response and colour of a metal", "method": {"name": "r²SCAN", "program": "dft", "known_error": "In our tests on 21 metals, its reflectance near 633 nm missed the measured one by 4 percentage points in the median, but by 19 to 28 in copper, TiN and AuAl₂, and in an earlier test by 38 in VN."}, "notes": ["The spectrum is that of independent particles, without local fields or spin–orbit coupling. The free electrons' damping isn't calculated, but taken as 0.1 eV. The transitions between bands are smeared by 0.1 eV, and their lifetimes, which would smooth peaks and dips, are left out.", "A reflectance is a flat surface's at normal incidence, and the colour is that of its mirror reflection in daylight. They and ε are means over polarisations. The film is free-standing and has that mean ε, and the sunlight is AM1.5G. The sphere is far smaller than the wavelength, and a value for a range is a mean over photon energy. The dip is the lowest clear local minimum from 390 to 750 nm, and its place is only rough.", "The lowest plasmon is taken as the first energy at which ε₁ rises through zero with an ε₂ under 2, or under 5 if that zero is sharp. The strongest peak of energy loss can lie far higher. Over 8 eV ε₁ often grazes zero, so the plasmon can be many eV wide, and another zero could have counted. Its energy hasn't been tested against measurement."], "structure": {"cell": {"a": 4.685, "c": 11.145}, "sites": [["Ba", "2a", 0, 0, 0], ["Ni", "2c", 0, 0.5, 0.25], ["Pd", "2d", 0, 0.5, 0.75], ["Sn", "4e", 0, 0, 0.3535]], "relaxed_in": "r²SCAN", "starting_structure": "a calculated one from the Alexandria database"}, "values": {"unscreened_plasma_energy_of_free_electrons_eV": 4.48, "least_unscreened_plasma_energy_over_polarisations_eV": 4.04, "polarisation_of_plasmon_and_onset": "across c", "lowest_plasmon_eV": 11.11, "interband_onset_eV": null, "reflectance_percent": {"450 nm": 45, "550 nm": 49, "633 nm": 40, "650 nm": 40}, "permittivity_at_633_nm": {"ε1": 2.8, "ε2": 11}, "dip_in_reflectance": {"wavelength_nm": 650, "reflectance_percent": 40}, "interband_ε2": {"0.5 eV": 23, "0.75 eV": 24, "1 eV": 17, "1.25 eV": 16, "1.5 eV": 9.4, "2 eV": 12, "3 eV": 7.3, "5 eV": 7.2}, "colour_CIELAB": {"L*": 74, "a*": -6, "b*": 2, "C*": 7}, "sunlight_absorbed_by_an_opaque_piece_percent": 46, "daylight_through_a_10_nm_film_percent": 33, "width_of_hyperbolic_range_eV": 0.0, "absorption_of_a_small_sphere_in_water_um2_per_um3": {"400 to 700 nm": 24, "700 to 1350 nm": 10}, "mean_interband_ε2_from_800_to_2500_nm": 18}, "ground_state": {"method": "r²SCAN", "program": "dft", "energy_above_hull_meV_per_atom": 70, "magnetic_order": "none"}, "notes_on_the_results": {"notes": ["The free electrons' plasma energy is 4.48 eV (4.7 across c and 4.0 along c). The plasmon is given for light polarised across c, where the crystal conducts best. That polarisation's ε₁ first rises through zero at 1.64 eV, but with an ε₂ of 12 that is too damped to count as a plasmon. The lowest zero that is sharp, or has little loss, is the plasmon at 11.11 eV.", "Up to 8 eV, the mean ε₂ of the transitions between bands has local peaks of 14 at 2.2 eV and 8.4 at 4.1 eV. For light polarised across c, the ε₂ of the transitions between bands is already over 1 at 0.3 eV, the lowest energy that is looked at, so no onset is given. A clear window, in which it stays under 1 just above the plasmon, is looked for only where the plasmon lies under 5 eV.", "At 633 nm, depending on the polarisation, it reflects 42% across c and 38% along c, a contrast of 3 points by the unrounded values.", "Between 0.5 and 5 eV, a small sphere of it in water absorbs with its most prominent peak at 3.20 eV, where its cross-section for each volume is 42 μm² per μm³ and ε is −1.1 + 6.8i for the polarisation that absorbs most. By 5 eV that cross-section has risen further, to 62. The sphere's plasmon needs ε₁ near −3.5 and a small ε₂.", "From 4.67 eV to 5.03 eV, ε₁ is negative for one polarisation and positive for another, and that is the widest of several such stretches. But to count as hyperbolic it has to be larger in size than ε₂ in both, and no such range is 0.05 eV wide. Within that stretch it comes nearest at 4.80 eV, where ε is 0.64 + 7.1i across c and −0.97 + 7.9i along c."]}, "run_times": {"this_property": ["r²SCAN single point with independent-particle optics (5 atoms, 512 k-points, 89 bands, k·p interpolation between the k-points): 74 s on 4 vCPUs (AMD EPYC)."]}}